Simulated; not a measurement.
{"formula": "LiCo2P3O10", "space_group": "P2_1/m", "property": "Bader charges", "method": {"name": "r²SCAN+U (U = 2.3 eV on Co), with Bader's analysis of the density", "program": "our DFT code", "known_error": "In our tests on over 100 crystals, our DFT code's and VASP's mean charges of an element differed by 0.01 e in the median, and by about 0.3 e at most, in perchlorates, where our DFT code's match a calculation with all the electrons."}, "notes": ["Sites are numbered by element in the order of the structure's list, and are given only where an element's atoms differ by 0.05 e or more.", "A Bader charge is not an oxidation state: in a salt it's usually smaller, and in an alloy it also counts how the atoms share the space.", "Our own script averages the atoms' charges, and gives any maximum of the density on a bond between two like atoms of a non-metal or metalloid to those atoms.", "The remaining notes are on the crystal's structure and ground state.", "In our tests on oxides, the gap in r²SCAN with a U missed measured ones by 0.5 eV on average, and was about as often too wide as too narrow.", "r²SCAN+U can choose the wrong magnetic order, or give one to a crystal that really has none."], "values": {"mean_charges_e": {"Li": 0.92, "Co": 1.51, "P": 3.88, "O": -1.56}, "charges_of_unlike_sites_e": {"O1": -1.54, "O2": -1.61, "O3": -1.62, "O4": -1.54, "O5": -1.56, "O6": -1.53, "O7": -1.56}, "mean_basin_volumes_Å3": {"Li": 3.5, "Co": 9.4, "P": 2.8, "O": 14.3}}, "structure": {"cell": {"a": 4.595, "b": 8.486, "c": 9.008, "beta": 97.86}, "sites": [["Li", "2a", 0, 0, 0], ["Co", "4f", 0.0368, 0.0692, 0.3356], ["P", "2e", 0.3302, 0.25, 0.8226], ["P", "2e", 0.4593, 0.25, 0.1428], ["P", "2e", 0.6041, 0.25, 0.5376], ["O", "2e", 0.2997, 0.25, 0.447], ["O", "2e", 0.5534, 0.25, 0.975], ["O", "2e", 0.5645, 0.25, 0.7112], ["O", "2e", 0.7589, 0.25, 0.239], ["O", "4f", 0.158, 0.0997, 0.8142], ["O", "4f", 0.2252, 0.5995, 0.4834], ["O", "4f", 0.2838, 0.1005, 0.1562]], "relaxed_in": "r²SCAN+U (U = 2.3 eV on Co)", "starting_structure": "a measured one from the Crystallography Open Database"}, "ground_state": {"method": "r²SCAN+U", "program": "our DFT code", "energy_above_hull_meV_per_atom": 0, "magnetic_order": "antiferromagnetic"}, "run_times": {"this_property": ["Our DFT code, r²SCAN+U single point with Bader charges (64 atoms, 60 k-points, spin-polarised): 3.9 min on 16 vCPUs (AMD EPYC)."]}}